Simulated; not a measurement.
{"material": "amorphous SiO₂/largely crystalline HfO₂ with an oxide layer of 75% Po and 25% Ga", "family": "dipole layers between amorphous silica and largely crystalline hafnia", "design": {"dopant": "Po", "codopant": "Ga", "share": 25}, "added_cations_1e14_per_cm2": {"Ga": 1.81, "Po": 5.44}, "method": "Learned potentials made this structure. NEP89 quenched the two films, and PET-MAD relaxed them, and then, with every mass set to 25 u, melted the middle of the stack at 5000 K, held it at 3200 K for 4.5 ps, cooled it to 1400 K in 9 ps and then to 100 K, and relaxed it. r²SCAN at 500 eV (PAW, Γ point, dipole correction) then relaxed it for up to 12 steps, towards 0.12 eV/Å. Atoms tagged 0 stayed where the potentials put them, and those tagged 2 moved as one body. The undoped stacks' and crystalline oxides' values were calculated beforehand in the DFT code, with the same PAW files. A threshold shift is the vacuum step of a blank, which is the same stack with a layer of HfO₂, less this stack's.", "check_against_measurements": "This method missed its check: for six elements, differences between mean shifts were 0.32 V off, where 0.25 was allowed and predicting no change gives 0.44. That supports a large change's direction, and not its size. The other quantities are unchecked. No measured shift was compared for Ga. No measured shift was compared for Po.", "limits": "There is no silicon channel, gate metal or fixed charge, and the layer was put at the interface by hand. The potentials have no explicit long-range electrostatics. PET-MAD's energies favour large dipoles more than r²SCAN's do, so it probably exaggerates differences between layers. The slab's free faces can set its gap. The melt's height is fixed by an assumed volume for each oxide, which the added thickness mostly repeats.", "note": "This is one small glass. Its step scatters from glass to glass by 0.6 to 1.2 V, depending on the layer, so only the mean of many is a prediction. A state's shares are as the DFT code divides it among the atoms, and another division would give other shares.", "zero_of_the_shifts": "The blank only adds HfO₂ to HfO₂, which should shift nothing, yet its vacuum step lies 0.26 ± 0.05 V from that of the stack with no layer, for an unknown cause. So the zero of these shifts is unsure by about that much, and those from the blank were mostly more negative than the measured ones.", "threshold_shift_of_all_cells_V": {"mean": -0.705, "standard_error": 0.066, "cells": 123, "mean_from_the_stack_with_no_layer": -0.446}, "r2SCAN": {"vacuum_step_hafnia_less_silica_eV": -0.919, "slab_gap_eV": 2.711, "highest_filled_state_shares": {"Si": 0.0, "O": 0.94, "Hf": 0.05, "Po": 0.01, "Ga": 0.0}, "lowest_empty_state_shares": {"Si": 0.01, "O": 0.46, "Hf": 0.03, "Po": 0.5, "Ga": 0.0}, "threshold_shift_V": -0.686, "largest_force_left_eV_per_angstrom": 0.119, "dopants": {"Ga": {"effective_coordination_number": 4.39, "oxygen_bond_angstrom": 1.875, "share_of_its_oxygens_on_Si": 0.44, "share_of_its_oxygens_on_Hf": 0.22}, "Po": {"effective_coordination_number": 3.62, "oxygen_bond_angstrom": 2.078, "share_of_its_oxygens_on_Si": 0.22, "share_of_its_oxygens_on_Hf": 0.44}}, "Si_O_Si_bridges": 43, "oxygens_on_one_Si": 10, "O_O_bonds": 0}, "structure_from_the_learned_potentials": {"cell_angstrom": [10.5, 10.5, 30.0], "elements": "Si Si O O Si O O Si O Si Si Si O O O O Si Si O O O O Si O O O O O Si O Si O O O O O Si O Si O Si O O O O O O O O O Si O Si Si Si Si O Si O O O O O Si Si O O O O O O Si O Hf O Hf O O O O O O O O O Hf O Hf Hf O O O O O O Hf Hf O Hf Hf O O O O O O Hf Hf O Hf Hf Hf O O Hf O Hf O O Hf O Hf O O Hf Hf O Hf O O O O O O Hf O O O O Hf O Hf O O O O O Po Po O O Ga O O O O O O O Po Po Ga O O O Po Po", "tags": "01100001000110100010110101011010010101101011100000010111000111101101010122212111112121121221121211112112222111212221222222221211222111221122111111111111111111111111111", "positions_angstrom": [[4.136, 7.156, 6.615], [7.678, 10.186, 12.571], [5.576, 3.888, 16.779], [8.192, 3.64, 8.933], [0.783, 10.255, 6.267], [3.46, 0.611, 9.299], [5.888, 6.121, 8.833], [4.316, 6.279, 11.929], [10.328, 5.417, 8.212], [1.398, 2.364, 6.76], [1.23, 7.497, 6.186], [8.57, 5.83, 17.606], [7.547, 3.044, 11.527], [1.045, 3.868, 6.336], [2.683, 2.808, 10.458], [9.166, 0.664, 9.132], [3.33, 0.616, 7.691], [4.938, 7.411, 9.23], [7.298, 0.55, 17.057], [4.761, 0.127, 7.152], [5.429, 6.235, 13.1], [4.553, 7.312, 21.001], [5.347, 4.935, 7.811], [3.244, 0.693, 11.967], [4.253, 4.158, 8.721], [8.78, 9.557, 11.522], [7.31, 9.97, 7.368], [1.396, 6.394, 10.122], [9.571, 8.195, 11.343], [4.71, 5.647, 6.496], [8.651, 3.554, 10.481], [0.608, 2.029, 8.141], [0.932, 1.259, 5.631], [1.091, 0.672, 10.351], [3.703, 7.352, 8.174], [4.138, 4.813, 11.29], [5.804, 9.42, 7.436], [5.269, 2.532, 10.51], [9.467, 5.617, 12.503], [8.168, 1.87, 6.986], [10.475, 1.506, 9.545], [9.794, 10.191, 6.863], [5.466, 2.52, 13.174], [6.661, 0.605, 11.686], [2.857, 6.799, 12.462], [0.265, 6.257, 5.742], [1.03, 7.616, 7.815], [5.348, 8.243, 6.368], [2.071, 10.156, 7.285], [5.714, 8.797, 8.94], [7.937, 3.423, 7.36], [10.008, 2.68, 10.536], [8.584, 0.428, 7.61], [2.625, 1.16, 10.551], [4.094, 3.597, 10.226], [1.435, 6.797, 11.695], [6.418, 3.913, 7.183], [10.377, 4.962, 6.649], [2.784, 7.264, 5.758], [4.635, 7.373, 10.791], [8.875, 7.125, 12.386], [9.051, 4.992, 11.084], [0.998, 0.935, 13.64], [0.256, 6.779, 8.98], [6.21, 2.149, 11.789], [3.926, 4.239, 14.82], [2.973, 2.084, 7.062], [9.617, 7.631, 9.786], [0.846, 8.879, 5.416], [0.594, 5.706, 12.568], [8.918, 4.305, 6.405], [9.836, 4.315, 15.233], [3.582, 0.364, 24.52], [10.202, 7.361, 23.057], [6.068, 2.112, 22.757], [8.442, 5.725, 20.524], [6.065, 5.611, 22.764], [8.831, 4.741, 16.443], [1.904, 2.131, 18.901], [7.408, 0.404, 20.452], [3.931, 8.28, 18.714], [2.16, 0.424, 20.785], [0.816, 9.11, 22.764], [6.406, 6.24, 15.456], [0.814, 5.612, 22.77], [0.737, 7.354, 19.157], [7.416, 3.976, 20.73], [2.289, 2.112, 24.149], [6.128, 0.633, 18.801], [8.83, 3.86, 24.525], [8.791, 2.117, 22.561], [4.674, 8.578, 15.126], [8.412, 0.609, 13.671], [3.544, 2.119, 22.565], [4.674, 0.249, 20.606], [10.201, 3.862, 23.054], [3.379, 2.064, 20.403], [7.294, 5.455, 18.565], [0.759, 3.806, 19.401], [8.532, 2.17, 20.445], [6.066, 9.111, 22.761], [9.913, 0.411, 20.97], [9.973, 3.929, 20.933], [3.542, 9.11, 22.568], [3.58, 3.861, 24.523], [8.788, 5.61, 22.568], [2.288, 5.61, 24.153], [3.28, 9.032, 20.451], [2.068, 7.28, 20.676], [8.31, 9.054, 20.452], [2.287, 9.11, 24.152], [0.67, 0.449, 19.417], [8.83, 0.364, 24.515], [8.829, 7.361, 24.527], [7.537, 9.11, 24.149], [8.621, 7.36, 17.214], [10.205, 0.362, 23.048], [6.389, 3.86, 24.574], [3.539, 5.61, 22.567], [7.538, 2.112, 24.145], [3.579, 7.36, 24.522], [4.954, 0.362, 23.05], [6.391, 0.363, 24.575], [1.139, 3.86, 24.581], [3.361, 5.692, 20.445], [7.536, 5.61, 24.152], [7.379, 7.326, 20.701], [6.0, 3.902, 19.21], [1.142, 0.362, 24.575], [1.139, 7.363, 24.584], [6.388, 7.362, 24.577], [9.938, 2.171, 19.014], [2.238, 3.852, 20.74], [1.614, 9.185, 19.109], [4.951, 3.861, 23.049], [8.791, 9.108, 22.566], [4.764, 3.897, 20.888], [4.43, 5.239, 18.678], [0.817, 2.113, 22.761], [4.951, 7.359, 23.051], [7.22, 2.346, 18.875], [8.566, 9.458, 17.038], [9.918, 7.389, 20.773], [1.787, 5.534, 18.865], [0.812, 7.582, 17.063], [9.751, 5.578, 18.797], [9.942, 10.27, 15.967], [2.775, 1.858, 13.628], [5.972, 4.399, 14.677], [9.58, 9.414, 18.863], [6.861, 9.08, 18.752], [9.946, 1.003, 14.626], [6.727, 9.031, 13.21], [9.055, 4.868, 13.873], [3.323, 6.32, 16.408], [3.574, 0.722, 15.034], [0.651, 8.222, 11.815], [7.017, 8.811, 15.805], [10.056, 2.759, 15.205], [3.546, 4.316, 16.952], [5.659, 10.474, 15.335], [6.127, 7.66, 14.288], [4.698, 2.242, 18.832], [0.798, 5.076, 15.477], [4.932, 10.094, 17.259], [1.666, 6.978, 15.446], [5.458, 7.984, 17.485]]}, "structure_after_r2SCAN": {"cell_angstrom": [10.5, 10.5, 30.0], "elements": "Si Si O O Si O O Si O Si Si Si O O O O Si Si O O O O Si O O O O O Si O Si O O O O O Si O Si O Si O O O O O O O O O Si O Si Si Si Si O Si O O O O O Si Si O O O O O O Si O Hf O Hf O O O O O O O O O Hf O Hf Hf O O O O O O Hf Hf O Hf Hf O O O O O O Hf Hf O Hf Hf Hf O O Hf O Hf O O Hf O Hf O O Hf Hf O Hf O O O O O O Hf O O O O Hf O Hf O O O O O Po Po O O Ga O O O O O O O Po Po Ga O O O Po Po", "tags": "01100001000110100010110101011010010101101011100000010111000111101101010122212111112121121221121211112112222111212221222222221211222111221122111111111111111111111111111", "positions_angstrom": [[4.136, 7.156, 6.615], [7.493, 10.122, 12.503], [5.315, 3.882, 16.697], [8.192, 3.64, 8.933], [0.783, 10.255, 6.267], [3.46, 0.611, 9.299], [5.888, 6.121, 8.833], [4.194, 6.299, 11.905], [10.328, 5.417, 8.212], [1.398, 2.364, 6.76], [1.23, 7.497, 6.186], [8.248, 5.894, 17.474], [7.56, 2.988, 11.511], [1.045, 3.868, 6.336], [2.637, 2.8, 10.421], [9.166, 0.664, 9.132], [3.33, 0.616, 7.691], [4.938, 7.411, 9.23], [6.953, 0.602, 16.94], [4.761, 0.127, 7.152], [5.309, 6.231, 13.061], [4.245, 7.379, 20.854], [5.347, 4.935, 7.811], [3.141, 0.739, 12.011], [4.253, 4.158, 8.721], [8.642, 9.574, 11.447], [7.31, 9.97, 7.368], [1.352, 6.407, 10.151], [9.47, 8.232, 11.277], [4.71, 5.647, 6.496], [8.648, 3.534, 10.473], [0.608, 2.029, 8.141], [0.932, 1.259, 5.631], [1.078, 0.648, 10.336], [3.703, 7.352, 8.174], [3.981, 4.835, 11.28], [5.804, 9.42, 7.436], [5.231, 2.599, 10.54], [9.355, 5.662, 12.454], [8.168, 1.87, 6.986], [10.474, 1.502, 9.538], [9.794, 10.191, 6.863], [5.472, 2.597, 13.188], [6.505, 0.608, 11.662], [2.76, 6.856, 12.458], [0.265, 6.257, 5.742], [1.03, 7.616, 7.815], [5.348, 8.243, 6.368], [2.071, 10.156, 7.285], [5.714, 8.797, 8.94], [7.937, 3.423, 7.36], [10.02, 2.682, 10.53], [8.584, 0.428, 7.61], [2.604, 1.155, 10.538], [4.036, 3.618, 10.221], [1.336, 6.858, 11.707], [6.418, 3.913, 7.183], [10.377, 4.962, 6.649], [2.784, 7.264, 5.758], [4.561, 7.377, 10.77], [8.762, 7.154, 12.296], [9.022, 4.99, 11.044], [0.797, 0.85, 13.655], [0.256, 6.779, 8.98], [6.172, 2.179, 11.804], [3.724, 4.296, 14.71], [2.973, 2.084, 7.062], [9.589, 7.647, 9.734], [0.846, 8.879, 5.416], [0.48, 5.788, 12.604], [8.918, 4.305, 6.405], [9.562, 4.324, 15.169], [3.278, 0.435, 24.38], [9.898, 7.433, 22.916], [5.764, 2.183, 22.616], [8.13, 5.789, 20.4], [5.762, 5.682, 22.623], [8.501, 4.774, 16.323], [1.602, 2.228, 18.733], [7.1, 0.459, 20.326], [3.573, 8.23, 18.588], [1.846, 0.51, 20.622], [0.513, 9.181, 22.624], [6.036, 6.319, 15.475], [0.511, 5.684, 22.629], [0.426, 7.436, 19.032], [7.106, 4.044, 20.594], [1.985, 2.184, 24.008], [5.793, 0.693, 18.715], [8.527, 3.932, 24.385], [8.488, 2.188, 22.42], [4.348, 8.682, 14.918], [8.198, 0.501, 13.66], [3.24, 2.19, 22.424], [4.363, 0.295, 20.419], [9.898, 3.933, 22.913], [3.051, 2.151, 20.262], [6.964, 5.537, 18.424], [0.452, 3.888, 19.274], [8.231, 2.233, 20.311], [5.763, 9.182, 22.621], [9.617, 0.491, 20.816], [9.654, 4.004, 20.788], [3.239, 9.181, 22.427], [3.276, 3.932, 24.382], [8.485, 5.682, 22.428], [1.984, 5.682, 24.013], [2.956, 9.097, 20.314], [1.743, 7.365, 20.561], [7.995, 9.101, 20.351], [1.984, 9.181, 24.011], [0.359, 0.52, 19.254], [8.527, 0.435, 24.375], [8.525, 7.433, 24.386], [7.233, 9.181, 24.009], [8.298, 7.414, 17.053], [9.901, 0.433, 22.908], [6.086, 3.932, 24.434], [3.235, 5.682, 22.426], [7.235, 2.184, 24.005], [3.275, 7.432, 24.381], [4.651, 0.433, 22.91], [6.088, 0.435, 24.434], [0.835, 3.931, 24.44], [3.048, 5.782, 20.308], [7.233, 5.681, 24.011], [7.055, 7.381, 20.582], [5.701, 3.962, 19.082], [0.838, 0.434, 24.434], [0.835, 7.435, 24.444], [6.085, 7.433, 24.437], [9.624, 2.248, 18.87], [1.914, 3.915, 20.613], [1.309, 9.259, 18.96], [4.647, 3.932, 22.909], [8.487, 9.179, 22.426], [4.445, 3.965, 20.744], [4.109, 5.264, 18.52], [0.513, 2.185, 22.621], [4.648, 7.431, 22.91], [6.9, 2.392, 18.763], [8.244, 9.512, 16.936], [9.592, 7.46, 20.635], [1.473, 5.614, 18.76], [0.511, 7.611, 16.929], [9.431, 5.655, 18.649], [9.713, 10.336, 15.995], [2.451, 1.918, 13.555], [5.762, 4.471, 14.643], [9.253, 9.456, 18.748], [6.526, 9.116, 18.634], [9.707, 0.983, 14.591], [6.555, 8.933, 13.043], [8.862, 4.927, 13.797], [3.019, 6.308, 16.315], [3.36, 1.078, 15.073], [0.538, 8.276, 11.8], [6.705, 8.891, 15.678], [9.758, 2.767, 15.087], [3.3, 4.303, 16.833], [5.341, 10.515, 15.275], [5.872, 7.728, 14.25], [4.372, 2.311, 18.691], [0.528, 5.049, 15.472], [4.591, 10.125, 17.155], [1.385, 6.941, 15.362], [5.146, 8.03, 17.435]]}, "run_times": ["melt and quench of 2 cells with the learned potential PET-MAD, 64 runs (167 atoms): 2,151 to 11,276 s each on 4 vCPUs (AMD EPYC, Intel Xeon).", "r²SCAN relaxation, 127 runs (167 atoms): 520 to 3,984 s each on 16 vCPUs (AMD EPYC, Intel Xeon).", "HSE06 single point, 4 runs (167 atoms): 663 to 1,108 s each on 16 vCPUs (AMD EPYC, Intel Xeon)."]}